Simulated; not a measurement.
{"formula": "Cs4MnAs2S8", "space_group": "P-1", "property": "orbital make-up of the electronic states", "method": {"name": "r²SCAN+rVV10, with Löwdin's projections of the states", "program": "our DFT code", "known_error": "In our tests on 61 crystals, our DFT code and VASP agreed within 0.05 eV on a centre and 1 point on a share nine times in ten, but another choice of orbitals often changes a share by 10 to 60% of itself, and typically moves a centre by 0.1 eV, or by 0.3 for an early metal's d and 0.7 for a metal's p."}, "notes": ["Our DFT code projects the states on free atoms' orbitals, made orthogonal by Löwdin's method, and our own script averages over energy, so counts and shares are approximate.", "A shell's centre is the mean energy of the middle 80% of its filled states, over all its element's atoms, and its marks are the means around their 10% and 90% points. Its count includes its share of the bonds, so a formally empty shell has one too.", "Energies are from the valence-band top, and states are counted down to −12 eV, or −17 for Cs 5p, As 4s, As 4p and S 3p. A shell may have gaps between its marks, so its centre is a mean and needn't be a level. Weight in a distant band can pull a mark far out, and the centre too.", "The shares of the highest filled and the lowest empty state are means over any states that are degenerate with them. Those within 0.3 eV can differ, since a flatter band nearby can outweigh that state.", "The rest of the states lies in shells that aren't named, such as most elements' outer s, or in no orbital, as between the atoms. Most metals' empty p shells aren't projected on, so their neighbours' counts and shares take in part of that weight.", "The empty d shell of Cs isn't projected on, so the other atoms' shares take in part of that weight.", "These states are calculated without spin–orbit coupling, which would split Cs 5p.", "The remaining notes are on the crystal's structure and ground state.", "Without a U, the gap in r²SCAN+rVV10 of a compound with moments on an open d shell can be several times too narrow.", "r²SCAN+rVV10 can choose the wrong magnetic order, or give one to a crystal that really has none."], "values": {"filled_shells": {"Cs 5p": {"electrons_per_atom": 6.0, "centre_eV": -8.1, "lower_mark_eV": -8.5, "upper_mark_eV": -7.7}, "Mn 3d": {"electrons_per_atom": 5.3, "centre_eV": -2.41, "lower_mark_eV": -3.5, "upper_mark_eV": -0.5}, "As 4s": {"electrons_per_atom": 1.4, "centre_eV": -13.36, "lower_mark_eV": -15.9, "upper_mark_eV": -8.4}, "As 4p": {"electrons_per_atom": 2.8, "centre_eV": null, "lower_mark_eV": null, "upper_mark_eV": -4.4}, "S 3p": {"electrons_per_atom": 4.8, "centre_eV": -2.29, "lower_mark_eV": -5.5, "upper_mark_eV": -0.9}}, "shares_within_0.3_eV_of_the_valence_band_top_percent": {"S 3p": 64, "Mn 3d": 31, "As 4p": 1, "the rest": 4}, "shares_within_0.3_eV_of_the_conduction_band_bottom_percent": {"S 3p": 54, "As 4s": 23, "Mn 3d": 8, "As 4p": 1, "the rest": 14}, "shares_of_the_highest_filled_state_percent": {"S 3p": 63, "Mn 3d": 32, "As 4p": 1, "the rest": 4}, "shares_of_the_lowest_empty_state_percent": {"S 3p": 49, "As 4s": 20, "Mn 3d": 8, "As 4p": 1, "the rest": 22}}, "structure": {"cell": {"a": 9.325, "b": 9.421, "c": 11.258, "alpha": 105.17, "beta": 103.27, "gamma": 92.14}, "sites": [["Cs", "2i", 0.0751, 0.4784, 0.2505], ["Cs", "2i", 0.2432, 0.0258, 0.0488], ["Cs", "2i", 0.3826, 0.3158, 0.8775], ["Cs", "2i", 0.401, 0.2596, 0.4886], ["Mn", "2i", 0.1493, 0.8637, 0.5718], ["As", "2i", 0.0461, 0.8886, 0.2741], ["As", "2i", 0.3607, 0.6929, 0.756], ["S", "2i", 0.0074, 0.2561, 0.9143], ["S", "2i", 0.0198, 0.1163, 0.273], ["S", "2i", 0.0961, 0.1649, 0.6098], ["S", "2i", 0.1963, 0.5947, 0.577], ["S", "2i", 0.2655, 0.8683, 0.3837], ["S", "2i", 0.2775, 0.6729, 0.9135], ["S", "2i", 0.3931, 0.9236, 0.7494], ["S", "2i", 0.4345, 0.4097, 0.2363]], "relaxed_in": "r²SCAN+rVV10", "starting_structure": "a measured one from the Crystallography Open Database"}, "ground_state": {"method": "r²SCAN+rVV10", "program": "our DFT code", "energy_above_hull_meV_per_atom": 5, "magnetic_order": "antiferromagnetic"}, "notes_on_the_results": {"notes": ["Part of As 4p lies far down, among the s bands, which pull its lower mark down to −12.8 eV, and can pull its centre too, which comes out at −7.22 eV, so neither is given as a value.", "The highest energy at which Cs 5p holds most of the states is −7.56 eV, and the next band begins 2.35 eV above that."]}, "run_times": {"this_property": ["Our DFT code, r²SCAN+rVV10 single point with density of states (60 atoms, 3×3×3 k-mesh, 108-point k-mesh for the density of states, spin-polarised): 22 min on 16 vCPUs (AMD EPYC)."]}}